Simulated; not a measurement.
{"title": "NF₃ breaking its N–F bond, on bare GaP(110)", "sort": "an etchant's dissociation", "process": "chemical etching, by neutral molecules or atoms in a vacuum, with no ions, light or solvent", "equation": "the surface + NF₃(g) → F (on 1 Ga) + NF₂ (on 1 P)", "notation": "A star marks an atom that is bound to the rest of the solid, a dot a dangling bond, and (g) one molecule or atom in the gas.", "surface": "bare GaP(110).", "molecules": ["NF₃, nitrogen trifluoride"], "series": [{"series": "A molecule breaks one of its bonds on a bare surface (the surface: bare GaP(110))", "what_changes": "the etchant", "here": "NF₃"}, {"series": "A molecule breaks one of its bonds on a bare surface (the etchant: NF₃)", "what_changes": "the surface and its site", "here": "bare GaP(110)"}], "method": {"slab": "The slab was cut from the bulk crystal, with 5 atomic layers and a bare, relaxed back. The lowest 2 are held. For this record DFT relaxed all but the 24 held atoms of the slab's 60 (Ga₃₀P₃₀), in a periodic cell of 11.53 by 10.87 Å at 90° (1.25 nm²) that is 25 Å high.", "dft": "Plane-wave PAW DFT, with a cutoff of 570 eV (around which the plane waves fade out), a 2×2 mesh of k-points shifted from Γ by 0.5 and 0.5 of a step, Gaussian smearing of 0.01 eV and a dipole correction. Each gas is one molecule in a box, at the same cutoff. Structures were converged on r²SCAN+rVV10's own forces, to 0.03 eV/Å unless a doubt says otherwise, by our optimiser, in which a learned potential only chooses the next point. Each energy is then a single point with a search for lower electronic states, magnetic ones included. The values in HSE06-D3(BJ), rev-vdW-DF2, RPBE and ωB97M-V are such single points on r²SCAN+rVV10's structures, and not those methods' own minima or saddles. RPBE has no dispersion term, so can put a state that dispersion binds, as it does a large adsorbed molecule, far too high.", "search": "Paths were searched with the potential PET-MAD (PET-MAD-S 1.6, learned from r²SCAN without spin), with D3(BJ) added. From 4 choices of reacting atoms it relaxed 109 poses with the bonds half made, tried to climb from 16 of them to saddles, and drove the bonds from 10 other starts, and found 13 paths, repeats included. The choices were of these sorts: with only F drawn to Ga; with F drawn to Ga and N to P; with F drawn to Ga and N to Ga. 6 of the lowest paths were then tried in DFT. The record gives one that runs downhill from the gas if there is one, and otherwise the lowest, preferring those without side reactions. Each saddle has a negative curvature in DFT, and was followed down on both sides. A lower path, or another reaction altogether, may exist. Any barrier between the gas and the path's start wasn't searched for in DFT. Beside those counts, a second search from 40 new starts, with another learned potential, offered DFT no further path. The lowest product was sought from poses of the whole gas, and then by 649 relaxations in another learned potential, with the fragments set down at random sites or as in like cases' products. DFT relaxed 2 of the forms that those searches gave. The times that are listed leave out those searches' runs on the potentials.", "zero_point_terms": "They are harmonic, from the vibrations of 12 atoms at and around the reacting bonds, with all the others held.", "warnings": "The optimiser's points go through the program's interface for dynamics, which can warn of a trajectory's energy whenever the search jumps to an unrelated structure. A real change of electronic state at a given structure shows against its single point, and is then listed as a doubt."}, "known_errors": ["This sort of step hasn't been checked against measurements. Where 17 saddles from the same search were set against experiments, mostly for small molecules on silicon and metals, r²SCAN+rVV10's energy from the gas was off by 0.38 eV on average (70% of their mean size), and too low in 16.", "In a random 44 steps with a whole barrier, a harder search from another seed moved that by a mean 0.04 eV (3%), and lowered no highest saddle by over 0.05 eV, but in two it found only a barrier 0.3 or 0.5 eV (5 or 48%) higher. Of eight with a partial or stray path, it lowered one by 1.05 eV (75% of those barriers' mean). Of 11 with no barrier, it gave a saddle in one. ", "Energies are electronic ones, extrapolated to no smearing, with no zero-point, thermal or entropy terms and no spin–orbit coupling. They hold for this slab and coverage, and the slab's size wasn't varied for this case.", "The usual search tries only some starts, at nearby pairs of sites, so for a dissociation it can miss a much easier route, such as an attack from another side or by a farther atom."], "reacting_bonds": {"mechanism_searched": "One N–F bond parts. The halves were drawn towards open atoms of the surface, but are free to end anywhere, or to part further.", "site_and_mechanism": "with F drawn to Ga and N to P", "bonds_to_break": ["F62–N61"], "pairs_that_the_search_drew_together": ["Ga49–F62", "P56–N61"]}, "outcome": "One saddle was found on the path. The lowest product found with no other bond of the gas parted is another form of F (on 1 Ga) + NF₂ (on 1 P).", "values": [{"quantity": "barrier", "definition": "The energy of the saddle less that of the adsorbed complex. The path itself starts 0.04 eV above the latter, and no barrier between those two was calculated.", "eV": {"r²SCAN+rVV10": 0.13, "HSE06-D3(BJ)": 0.37, "rev-vdW-DF2": 0.1, "RPBE": 0.22, "ωB97M-V": 0.37}, "agreement": "The slab's 4 methods with dispersion span 0.27 eV, or 208% of r²SCAN+rVV10's value.", "zero_point_term_to_add_eV": {"r²SCAN+rVV10": -0.04}}, {"quantity": "saddle's energy from the gas", "definition": "The energy of the saddle less that of the reactants apart. It's negative where the saddle lies below the gas's level.", "eV": {"r²SCAN+rVV10": -0.13, "HSE06-D3(BJ)": 0.16, "rev-vdW-DF2": -0.06, "RPBE": 0.44, "ωB97M-V": 0.1}, "agreement": "The slab's 4 methods with dispersion disagree on the sign, and span 0.29 eV, or 223% of r²SCAN+rVV10's value. RPBE, without dispersion, has the opposite sign to r²SCAN+rVV10.", "zero_point_term_to_add_eV": {"r²SCAN+rVV10": -0.01}}, {"quantity": "reverse barrier", "definition": "The energy of the saddle less that of the path's end.", "eV": {"r²SCAN+rVV10": 2.21, "HSE06-D3(BJ)": 2.35, "rev-vdW-DF2": 2.14, "RPBE": 2.01, "ωB97M-V": 2.46}, "agreement": "The slab's 4 methods with dispersion span 0.32 eV, or 14% of r²SCAN+rVV10's value.", "zero_point_term_to_add_eV": {"r²SCAN+rVV10": -0.01}}, {"quantity": "largest rise", "definition": "Each method's own largest rise from one state to a later one, between the reactants and the products, among the states that it calculated. In r²SCAN+rVV10 it's from the adsorbed complex to the saddle.", "eV": {"r²SCAN+rVV10": 0.13, "HSE06-D3(BJ)": 0.37, "rev-vdW-DF2": 0.1, "RPBE": 0.44, "ωB97M-V": 0.37}, "agreement": "The slab's 4 methods with dispersion span 0.27 eV, or 208% of r²SCAN+rVV10's value.", "zero_point_term_to_add_eV": {"r²SCAN+rVV10": -0.04}}, {"quantity": "adsorption energy", "definition": "The energy of the adsorbed complex less that of the reactants apart. It's negative where the gas binds, before it reacts. Only places near the reacting sites were searched.", "eV": {"r²SCAN+rVV10": -0.26, "HSE06-D3(BJ)": -0.2, "rev-vdW-DF2": -0.16, "RPBE": 0.23, "ωB97M-V": -0.26}, "agreement": "The slab's 4 methods with dispersion agree on the sign, and span 0.10 eV, or 38% of r²SCAN+rVV10's value. RPBE, without dispersion, has the opposite sign to r²SCAN+rVV10.", "zero_point_term_to_add_eV": {"r²SCAN+rVV10": 0.03}}, {"quantity": "reaction energy", "definition": "The energy of the path's end less that of the reactants apart. It's negative where the step releases energy. The product is the minimum in which this path ends, and may not be the lowest.", "eV": {"r²SCAN+rVV10": -2.34, "HSE06-D3(BJ)": -2.18, "rev-vdW-DF2": -2.2, "RPBE": -1.57, "ωB97M-V": -2.36}, "agreement": "The slab's 4 methods with dispersion agree on the sign, and span 0.18 eV, or 8% of r²SCAN+rVV10's value. RPBE, without dispersion, has the same sign as r²SCAN+rVV10.", "zero_point_term_to_add_eV": {"r²SCAN+rVV10": 0.0}}, {"quantity": "reaction energy to the lowest product found", "definition": "The energy of the same bond's splitting, to the lowest product of a separate search over sites and conformers, which a learned potential proposed and DFT relaxed. No path to that product was calculated. This case's series take this value. In it N61 is bonded to F64, F63 and P55; F62 is bonded to Ga49.", "eV": {"r²SCAN+rVV10": -2.77, "HSE06-D3(BJ)": -2.65, "rev-vdW-DF2": -2.62, "RPBE": -2.01, "ωB97M-V": -2.84}, "agreement": "The slab's 4 methods with dispersion agree on the sign, and span 0.22 eV, or 8% of r²SCAN+rVV10's value. RPBE, without dispersion, has the same sign as r²SCAN+rVV10."}], "rate_constants": {"about": "log₁₀ of rates in s⁻¹ over one saddle at one site, by harmonic transition-state theory. Each takes its method's energies, and r²SCAN+rVV10's quantum vibrations of the atoms that the zero-point terms cover, with those under 50 cm⁻¹ raised to that. The spread is that of the methods with dispersion. It isn't the whole error, since tunnelling, other paths, anharmonic motion and the other atoms' entropy are left out. None is given where a barrier is too low for the theory, or from a molecule that the method binds by under 3kT. They haven't been checked against measurements, and aren't rates of growth or etching.", "tables": [{"of": "From the gas over the saddle. It's for a free site and an ideal gas at 1 Torr, and holds while adsorbed molecules mostly desorb again. None is given where they would mostly fill the site.", "rates": [{"celsius": 25, "log10_per_second": {"r²SCAN+rVV10": 3.8, "HSE06-D3(BJ)": -1.2, "rev-vdW-DF2": 2.5, "RPBE": -5.9, "ωB97M-V": -0.2}, "spread_in_decades": 5.0}, {"celsius": 250, "log10_per_second": {"r²SCAN+rVV10": 3.2, "HSE06-D3(BJ)": 0.4, "rev-vdW-DF2": 2.5, "RPBE": -2.3, "ωB97M-V": 0.9}, "spread_in_decades": 2.8}, {"celsius": 600, "log10_per_second": {"r²SCAN+rVV10": 3.1, "HSE06-D3(BJ)": 1.4, "rev-vdW-DF2": 2.7, "RPBE": -0.2, "ωB97M-V": 1.7}, "spread_in_decades": 1.7}]}, {"of": "From the adsorbed complex over the saddle. The molecule can desorb instead, so this doesn't rank gases by how readily they react.", "rates": [{"celsius": 25, "log10_per_second": {"r²SCAN+rVV10": 10.8, "HSE06-D3(BJ)": 6.7, "rev-vdW-DF2": 11.2, "RPBE": null, "ωB97M-V": 6.7}, "spread_in_decades": 4.5}, {"celsius": 250, "log10_per_second": {"r²SCAN+rVV10": 11.5, "HSE06-D3(BJ)": 9.2, "rev-vdW-DF2": null, "RPBE": null, "ωB97M-V": 9.2}}, {"celsius": 600, "log10_per_second": {"r²SCAN+rVV10": 12.0, "HSE06-D3(BJ)": null, "rev-vdW-DF2": null, "RPBE": null, "ωB97M-V": 10.6}}]}, {"of": "Backwards from the path's end over the saddle.", "rates": [{"celsius": 25, "log10_per_second": {"r²SCAN+rVV10": -24.5, "HSE06-D3(BJ)": -26.7, "rev-vdW-DF2": -23.2, "RPBE": -21.0, "ωB97M-V": -28.7}, "spread_in_decades": 5.5}, {"celsius": 250, "log10_per_second": {"r²SCAN+rVV10": -8.3, "HSE06-D3(BJ)": -9.6, "rev-vdW-DF2": -7.6, "RPBE": -6.4, "ωB97M-V": -10.7}, "spread_in_decades": 3.1}, {"celsius": 600, "log10_per_second": {"r²SCAN+rVV10": 0.2, "HSE06-D3(BJ)": -0.5, "rev-vdW-DF2": 0.6, "RPBE": 1.4, "ωB97M-V": -1.2}, "spread_in_decades": 1.8}]}]}, "states": {"about": "All of these are r²SCAN+rVV10's, unless a key names another method. An atom's number is its place in the cell, and a bonded neighbour is any atom within about 1.3 times the sum of the covalent radii, which at a saddle can be a mere contact. Energies count from the surface before the step, with any arriving gas far away. An imaginary wavenumber is from DFT's curvature along a direction that the optimiser's model gave, so its size is a lower limit. A slab's gap and edges are those of the whole thin slab at its k-points, surface states and underside included, so they aren't the material's own. Those points omit Γ, so they can overstate even the slab's gap, and serve only to compare states. Where a molecule has no bound empty level, its LUMO is a state of its box. The dipole is the whole cell's, and is positive where its positive end is on top.", "in_order": [{"state": "the surface before the step", "is": "a minimum", "bonded_neighbours_Å": {"Ga49": "P59 2.31, P55 2.31, P43 2.32", "P56": "Ga52 2.31, Ga50 2.31, Ga39 2.37"}, "bader_charges_e": {"Ga49": 0.84, "P56": -0.8}, "gap_eV": {"r²SCAN+rVV10": 1.84, "HSE06-D3(BJ)": 2.26}, "band_edges_from_the_vacuum_eV": {"r²SCAN+rVV10": {"highest_filled": -5.87, "lowest_empty": -4.03}, "HSE06-D3(BJ)": {"highest_filled": -6.09, "lowest_empty": -3.83}}, "dipole_e_Å": 0.0}, {"state": "the arriving gas", "is": "a molecule of NF₃", "lengths_Å": {"F62–N61": 1.38}, "bonded_neighbours_Å": {"N61": "F63 1.38, F64 1.38, F62 1.38", "F62": "N61 1.38"}, "bader_charges_e": {"N61": 0.88, "F62": -0.29}, "homo_lumo_gap_eV": {"r²SCAN+rVV10": 8.08, "HSE06-D3(BJ)": 9.71}}, {"state": "the adsorbed complex", "is": "a minimum off the path, the lowest that was found with the gas whole, which may lie at another site", "energy_eV": -0.26, "lengths_Å": {"F62–N61": 1.37, "N61–Ga49": 2.63, "F62–Ga49": 3.32}, "bonded_neighbours_Å": {"Ga49": "P59 2.32, P55 2.32, P43 2.33", "N61": "F63 1.37, F64 1.37, F62 1.37", "F62": "N61 1.37"}, "bader_charges_e": {"Ga49": 0.88, "N61": 0.83, "F62": -0.28, "sum over the atoms from the gas": -0.02}, "gap_eV": {"r²SCAN+rVV10": 1.85, "HSE06-D3(BJ)": 2.27}, "dipole_e_Å": 0.12}, {"state": "the path's start", "is": "a minimum", "energy_eV": -0.22, "lengths_Å": {"F62–N61": 1.42, "Ga49–F62": 2.68, "P56–N61": 3.5}}, {"state": "the saddle", "is": "a saddle", "energy_eV": -0.13, "lengths_Å": {"F62–N61": 1.58, "Ga49–F62": 2.22, "P56–N61": 2.97}, "imaginary_wavenumber_per_cm": 229, "bonded_neighbours_Å": {"Ga49": "F62 2.22, P59 2.32, P55 2.33, P43 2.34", "P56": "Ga52 2.31, Ga50 2.31, Ga39 2.38", "N61": "F63 1.34, F64 1.35, F62 1.58", "F62": "N61 1.58, Ga49 2.22"}, "bader_charges_e": {"Ga49": 0.96, "P56": -0.8, "N61": 0.84, "F62": -0.41, "sum over the atoms from the gas": -0.12}, "gap_eV": {"r²SCAN+rVV10": 1.44, "HSE06-D3(BJ)": 2.11}, "dipole_e_Å": 0.15}, {"state": "the path's end", "is": "a minimum", "energy_eV": -2.34, "lengths_Å": {"F62–N61": 2.92, "Ga49–F62": 1.78, "P56–N61": 1.82}, "bonded_neighbours_Å": {"Ga49": "F62 1.78, P59 2.36, P55 2.37, P43 2.40", "P56": "N61 1.82, Ga52 2.37, Ga50 2.38, Ga39 2.43", "N61": "F63 1.42, F64 1.42, P56 1.82", "F62": "Ga49 1.78"}, "bader_charges_e": {"Ga49": 1.22, "P56": -0.01, "N61": 0.0, "F62": -0.75, "sum over the atoms from the gas": -1.45}, "gap_eV": {"r²SCAN+rVV10": 1.75, "HSE06-D3(BJ)": 2.2}, "dipole_e_Å": -0.34}]}, "structures": {"about": "Positions in Å of the reacting groups and the atoms that hold them, with the vacuum along +z. The minima and saddles are r²SCAN+rVV10's. The slab is periodic in its plane, so two bonded atoms may be printed a cell apart.", "the path's start": "Ga39 5.77 -2.74 12.04; P43 3.84 -1.38 11.98; Ga49 3.84 0.37 13.51; Ga50 3.85 -5.07 13.48; Ga52 7.70 -5.07 13.48; P55 5.77 1.51 14.10; P56 5.78 -3.94 14.08; P59 1.92 1.53 14.08; N61 3.99 -2.05 16.42; F62 3.36 -0.94 15.80; F63 3.25 -2.14 17.58; F64 5.15 -1.48 16.87", "the saddle": "Ga39 5.76 -2.74 12.05; P43 3.84 -1.36 12.01; Ga49 3.81 0.37 13.60; Ga50 3.84 -5.10 13.47; Ga52 7.74 -5.11 13.46; P55 5.76 1.54 14.09; P56 5.80 -4.02 14.06; P59 1.88 1.57 14.08; N61 4.45 -1.94 15.70; F62 3.52 -0.67 15.55; F63 3.86 -2.53 16.75; F64 5.53 -1.36 16.26", "the path's end": "Ga39 5.73 -2.61 11.90; P43 3.82 -1.30 11.99; Ga49 3.83 0.17 13.89; Ga50 3.62 -5.19 13.48; Ga52 7.91 -5.19 13.46; P55 5.75 1.54 14.13; P56 5.77 -4.20 13.73; P59 1.93 1.55 14.11; N61 5.72 -3.26 15.28; F62 3.80 -1.06 15.18; F63 6.38 -4.10 16.21; F64 6.66 -2.21 15.13"}, "run_times": ["search for the step's paths with the learned potential PET-MAD and D3(BJ) (64 atoms): 964 s on 16 vCPUs (Intel Xeon).", "starts for a second search with the learned potential PET-MAD and D3(BJ) (64 atoms): 235 s on 8 vCPUs (AMD EPYC).", "searches for saddles and their ends with a learned potential, and not DFT (64 atoms): 45 s on one shared H100.", "r²SCAN+rVV10 relaxation, with the learned potential PET-MAD choosing the steps, 6 runs (60 to 64 atoms): 47 to 194 s each on 16 vCPUs (AMD EPYC, AMD EPYC 9755, Intel Xeon, Intel Xeon 6975P-C).", "r²SCAN+rVV10 single point, with a search for lower electronic states, 9 runs (60 to 64 atoms): 89 to 210 s each on 16 vCPUs (AMD EPYC, Intel Xeon, Intel Xeon 6975P-C).", "r²SCAN+rVV10 relaxation of a molecule in the DFT code, with the learned potential PET-MAD choosing the steps (4 atoms): 17 s on 8 vCPUs (AMD EPYC).", "r²SCAN+rVV10 single point of a molecule in the DFT code, with a search for lower electronic states (4 atoms): 14 s on 8 vCPUs (AMD EPYC).", "r²SCAN+rVV10 search for saddles and their ends in the DFT code, with the learned potential PET-MAD choosing the steps (64 atoms): 1,600 s on 16 vCPUs (AMD EPYC).", "rev-vdW-DF2 single point, with a search for lower electronic states, 2 runs (60 to 64 atoms): 110 to 171 s each on 16 vCPUs (AMD EPYC 9755, Intel Xeon).", "RPBE single point, with a search for lower electronic states, 2 runs (60 to 64 atoms): 47 to 94 s each on 16 vCPUs (AMD EPYC, AMD EPYC 9755).", "HSE06-D3(BJ) single point, with a search for lower electronic states, 2 runs (60 to 64 atoms): 18 s each on one H100.", "ωB97M-V single point, with a search for lower electronic states, 2 runs (60 to 64 atoms): 47 to 50 s each on one H100.", "rev-vdW-DF2 single point of a molecule in the DFT code, with a search for lower electronic states (4 atoms): 11 s on 8 vCPUs (AMD EPYC).", "RPBE single point of a molecule in the DFT code, with a search for lower electronic states (4 atoms): 6 s on 8 vCPUs (AMD EPYC).", "HSE06-D3(BJ) single point of a molecule in the DFT code, with a search for lower electronic states (4 atoms): 12 s on 8 vCPUs (AMD EPYC).", "ωB97M-V single point of a molecule in the DFT code, with a search for lower electronic states (4 atoms): 63 s on 8 vCPUs (AMD EPYC).", "rev-vdW-DF2 single points on 3 structures in the DFT code, with a search for lower electronic states (64 atoms): 175 s on 16 vCPUs (AMD EPYC).", "RPBE single points on 3 structures in the DFT code, with a search for lower electronic states (64 atoms): 214 s on 16 vCPUs (AMD EPYC).", "HSE06-D3(BJ) single points on 3 structures in the DFT code, with a search for lower electronic states (64 atoms): 57 s on one H100.", "ωB97M-V single points on 3 structures in the DFT code, with a search for lower electronic states (64 atoms): 163 s on one H100.", "r²SCAN+rVV10 force constants by finite differences in the DFT code, 4 runs (60 to 64 atoms): 416 to 2,754 s each on 16 vCPUs (AMD EPYC, Intel Xeon).", "r²SCAN+rVV10 force constants by finite differences in the DFT code (4 atoms): 47 s on 8 vCPUs (AMD EPYC)."]}